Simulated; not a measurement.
{"material": "Al(111) on MoC(10−11) (tungsten carbide structure)", "family": "metal films on ceramics with which they would react", "design": {"metal": "Al(111)", "substrate": "MoC(10-11)"}, "interface": "Al(111) on MoC(10−11) (tungsten carbide structure)", "metal_structure": "fcc", "model": "A clean film on a clean face, at 0 K. It is strained to a common cell with at least six of its atoms to a layer, and never to a smaller one or a multiple of that, even where the two lattices match, so it usually meets the face at many different sites. The work of adhesion is the work to part them, or twice the metal's surface energy if that is less. The contact angle follows from it by the Young–Dupré equation.", "method": "r²SCAN+rVV10 with PAW at 450 eV, in the DFT code. The learned potential PET-MAD searched for the face's reconstruction and the film's placing, and DFT relaxed the lowest that it found, with the ceramic's lower half held and the film's outer layers rigid. There is no dipole correction. Each material's crystal and surface energy, and an insulator's band edges, were calculated once beforehand, and aren't among this design's timed runs.", "check_against_measurements": {"summary": "This method failed its check. On 45 pairs that would react, changes in the work of adhesion were 1.3 J/m² from those of liquid drops, mostly read at second hand, where 0.45 was allowed and predicting none gives 0.94. Under half of the large changes had the right sign. The drops' works were divided by 0.78, for temperature. A real drop lies on the products of its reaction, while this film lies on the unreacted crystal. The angle was not scored, and the height and any barrier are unchecked.", "properties": {}}, "work_of_adhesion_J_per_m2": 2.06, "work_to_part_J_per_m2": 3.14, "work_to_part_before_sides_relax_J_per_m2": 3.8, "work_to_part_by_PET_MAD_J_per_m2": 2.92, "given_back_as_sides_relax_J_per_m2": {"film": 0.57, "ceramic": 0.09}, "contact_angle_degrees": 0, "metal_surface_energy_J_per_m2": 1.03, "ceramic_surface_energy_mean_of_both_faces_J_per_m2": 3.87, "first_layer_above_highest_ceramic_atom_angstrom": 1.97, "first_layer_to_nearest_ceramic_atom": {"Al–C": {"least_angstrom": 2.08, "mean_angstrom": 2.6, "film_atoms": 8, "film_atoms_near_the_least": 4, "near_means_within_angstrom": 0.35}, "Al–Mo": {"least_angstrom": 2.51, "mean_angstrom": 2.62, "film_atoms": 8, "film_atoms_near_the_least": 8, "near_means_within_angstrom": 0.35}}, "in_the_top_angstrom_of_a_cell_of_the_bare_face": "1 Mo and 1 C", "area_angstrom2": 54.9, "film_principal_strains": [0.0355, -0.039], "angle_as_laid_between_film_shortest_in_plane_bond_and_face_shortest_repeat_degrees": 20.4, "k_mesh": [5, 3, 1], "crystals": ["MoC is indexed in P-6m2, with a = 2.906 Å, c = 2.815 Å, as DFT relaxed it. It started from the Materials Project's entry mp-2305, which PET-MAD relaxed first."], "structure_relaxed_by_PET_MAD": {"cell_angstrom": [[-1.958, -5.424, 0.0], [9.135, -2.712, 0.0], [0.0, 0.0, 27.858]], "elements": ["C", "C", "C", "C", "C", "Mo", "Mo", "Mo", "Mo", "Mo", "C", "C", "C", "C", "C", "Mo", "Mo", "Mo", "Mo", "Mo", "C", "C", "C", "C", "C", "Mo", "Mo", "Mo", "Mo", "Mo", "C", "C", "C", "C", "C", "Mo", "Mo", "Mo", "Mo", "Mo", "C", "C", "C", "C", "C", "Mo", "Mo", "Mo", "Mo", "Mo", "Al", "Al", "Al", "Al", "Al", "Al", "Al", "Al", "Al", "Al", "Al", "Al", "Al", "Al", "Al", "Al", "Al", "Al", "Al", "Al", "Al", "Al", "Al", "Al", "Al", "Al", "Al", "Al", "Al", "Al", "Al", "Al"], "positions_angstrom": [[3.091, -5.038, 5.5], [-0.954, -5.038, 5.5], [2.048, -2.326, 5.5], [7.137, -5.038, 5.5], [6.094, -2.326, 5.5], [5.259, -4.204, 5.746], [1.213, -4.204, 5.746], [4.216, -1.492, 5.746], [0.17, -1.492, 5.746], [6.303, -6.916, 5.746], [4.266, -3.03, 7.317], [0.22, -3.03, 7.317], [1.264, -5.742, 7.317], [8.312, -3.03, 7.317], [5.309, -5.742, 7.317], [3.265, -4.971, 7.6], [-0.781, -4.971, 7.6], [2.222, -2.259, 7.6], [7.311, -4.971, 7.6], [6.267, -2.259, 7.6], [2.28, -3.793, 9.179], [7.37, -6.505, 9.179], [1.237, -1.081, 9.179], [6.326, -3.793, 9.179], [3.324, -6.505, 9.179], [4.319, -3.01, 9.499], [0.276, -3.006, 9.487], [1.321, -5.724, 9.495], [8.36, -3.006, 9.492], [5.356, -5.72, 9.498], [4.394, -4.547, 11.082], [0.351, -4.531, 11.037], [3.358, -1.831, 11.069], [8.442, -4.529, 11.036], [5.435, -7.244, 11.056], [2.372, -3.759, 11.382], [7.46, -6.459, 11.368], [1.327, -1.037, 11.373], [6.41, -3.766, 11.386], [3.413, -6.492, 11.405], [2.411, -5.306, 12.914], [-1.6, -5.266, 12.914], [1.39, -2.568, 12.922], [6.475, -5.289, 12.994], [5.435, -2.616, 12.974], [4.401, -4.536, 13.276], [0.392, -4.504, 13.213], [3.34, -1.766, 13.273], [8.505, -4.51, 13.204], [5.538, -7.269, 13.23], [1.208, -2.775, 15.074], [8.628, -3.302, 15.558], [6.324, -3.705, 14.681], [3.975, -2.739, 15.56], [0.128, -5.744, 15.512], [7.575, -6.266, 14.928], [4.875, -6.289, 15.532], [2.539, -5.264, 14.998], [1.552, -4.556, 17.613], [8.887, -5.249, 17.698], [6.201, -5.846, 17.75], [4.336, -3.922, 17.844], [2.487, -1.888, 17.767], [7.921, -7.9, 17.797], [7.059, -3.162, 17.714], [3.298, -6.58, 17.707], [1.774, -6.141, 20.055], [-0.021, -4.107, 20.055], [6.341, -7.497, 20.055], [4.547, -5.463, 20.055], [2.753, -3.429, 20.055], [0.959, -1.395, 20.055], [7.32, -4.785, 20.055], [5.526, -2.751, 20.055], [1.23, -2.977, 22.358], [8.571, -3.655, 22.358], [5.798, -4.333, 22.358], [4.004, -2.299, 22.358], [0.251, -5.689, 22.358], [7.592, -6.367, 22.358], [4.818, -7.045, 22.358], [3.024, -5.011, 22.358]]}, "structure_relaxed_by_DFT": {"cell_angstrom": [[-1.958, -5.424, 0.0], [9.135, -2.712, 0.0], [0.0, 0.0, 27.858]], "elements": ["C", "C", "C", "C", "C", "Mo", "Mo", "Mo", "Mo", "Mo", "C", "C", "C", "C", "C", "Mo", "Mo", "Mo", "Mo", "Mo", "C", "C", "C", "C", "C", "Mo", "Mo", "Mo", "Mo", "Mo", "C", "C", "C", "C", "C", "Mo", "Mo", "Mo", "Mo", "Mo", "C", "C", "C", "C", "C", "Mo", "Mo", "Mo", "Mo", "Mo", "Al", "Al", "Al", "Al", "Al", "Al", "Al", "Al", "Al", "Al", "Al", "Al", "Al", "Al", "Al", "Al", "Al", "Al", "Al", "Al", "Al", "Al", "Al", "Al", "Al", "Al", "Al", "Al", "Al", "Al", "Al", "Al"], "positions_angstrom": [[3.091, -5.038, 5.5], [-0.954, -5.038, 5.5], [2.048, -2.326, 5.5], [7.137, -5.038, 5.5], [6.094, -2.326, 5.5], [5.259, -4.204, 5.746], [1.213, -4.204, 5.746], [4.216, -1.492, 5.746], [0.17, -1.492, 5.746], [6.303, -6.916, 5.746], [4.266, -3.03, 7.317], [0.22, -3.03, 7.317], [1.264, -5.742, 7.317], [8.312, -3.03, 7.317], [5.309, -5.742, 7.317], [3.265, -4.971, 7.6], [-0.781, -4.971, 7.6], [2.222, -2.259, 7.6], [7.311, -4.971, 7.6], [6.267, -2.259, 7.6], [2.28, -3.793, 9.179], [7.37, -6.505, 9.179], [1.237, -1.081, 9.179], [6.326, -3.793, 9.179], [3.324, -6.505, 9.179], [4.318, -3.013, 9.488], [0.272, -3.006, 9.482], [1.316, -5.724, 9.484], [8.362, -3.007, 9.485], [5.358, -5.722, 9.489], [4.371, -4.558, 11.067], [0.321, -4.541, 11.029], [3.328, -1.841, 11.054], [8.422, -4.537, 11.041], [5.414, -7.256, 11.044], [2.351, -3.766, 11.369], [7.439, -6.468, 11.367], [1.303, -1.049, 11.373], [6.39, -3.779, 11.375], [3.387, -6.499, 11.384], [2.398, -5.311, 12.891], [-1.629, -5.264, 12.959], [1.371, -2.591, 12.931], [6.455, -5.301, 13.029], [5.406, -2.627, 12.957], [4.392, -4.543, 13.219], [0.383, -4.526, 13.156], [3.335, -1.779, 13.21], [8.486, -4.513, 13.172], [5.484, -7.263, 13.173], [1.19, -2.825, 15.051], [8.594, -3.371, 15.576], [6.29, -3.726, 14.648], [3.958, -2.707, 15.544], [0.107, -5.797, 15.473], [7.509, -6.392, 14.727], [4.851, -6.347, 15.54], [2.539, -5.288, 14.968], [1.516, -4.525, 17.602], [8.853, -5.225, 17.711], [6.158, -5.84, 17.744], [4.28, -3.923, 17.822], [2.44, -1.874, 17.736], [7.895, -7.865, 17.749], [6.989, -3.156, 17.674], [3.225, -6.572, 17.669], [1.753, -6.127, 20.04], [-0.041, -4.093, 20.04], [6.321, -7.483, 20.04], [4.526, -5.449, 20.04], [2.732, -3.415, 20.04], [0.938, -1.38, 20.04], [7.3, -4.771, 20.04], [5.506, -2.736, 20.04], [1.21, -2.962, 22.343], [8.551, -3.641, 22.343], [5.777, -4.319, 22.343], [3.983, -2.284, 22.343], [0.23, -5.675, 22.343], [7.571, -6.353, 22.343], [4.798, -7.031, 22.343], [3.004, -4.997, 22.343]]}, "work_of_adhesion_is_capped": "The calculated work to part is larger than the metal's own work of cohesion, so the work of adhesion is the latter. The work to part is the interface's, and a margin of under about 0.1 J/m² doesn't settle which would break first.", "notes_on_the_results": {"warnings": ["By PET-MAD's energies of known phases, these two would react, by 0.25 eV an atom. This is their contact before any new phase has grown."]}, "run_times": ["search of a film's placings with PET-MAD (82 atoms): 97 s on 16 vCPUs (AMD EPYC).", "r²SCAN+rVV10 relaxation of a slab, 5 runs (32 to 82 atoms): 35 to 320 s each on 16 vCPUs (AMD EPYC, Intel Xeon)."]}